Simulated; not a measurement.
{"formula": "Cu3Au8In2", "space_group": "Cmmm", "property": "optical response and colour of a metal", "method": {"name": "r²SCAN", "program": "dft", "known_error": "In our tests on 21 metals, its reflectance near 633 nm missed the measured one by 4 percentage points in the median, but by 19 to 28 in copper, TiN and AuAl₂, and in an earlier test by 38 in VN."}, "notes": ["The spectrum is that of independent particles, without local fields or spin–orbit coupling. The free electrons' damping isn't calculated, but taken as 0.1 eV. The transitions between bands are smeared by 0.1 eV, and their lifetimes, which would smooth peaks and dips, are left out.", "A reflectance is a flat surface's at normal incidence, and the colour is that of its mirror reflection in daylight. They and ε are means over polarisations. The film is free-standing and has that mean ε, and the sunlight is AM1.5G. The sphere is far smaller than the wavelength, and a value for a range is a mean over photon energy.", "r²SCAN puts the filled d bands of Cu and Au too high, so any transitions from them begin too low, in a true metal by some tenths of an eV.", "The lowest plasmon is taken as the first energy at which ε₁ rises through zero with an ε₂ under 2, or under 5 if that zero is sharp."], "structure": {"cell": {"a": 7.937, "b": 15.603, "c": 3.893}, "sites": [["Cu", "2a", 0, 0, 0], ["Cu", "4h", 0.2361, 0, 0.5], ["Au", "4j", 0, 0.1226, 0.5], ["Au", "4j", 0, 0.3953, 0.5], ["Au", "8p", 0.247, 0.3839, 0], ["In", "4i", 0, 0.2545, 0]], "relaxed_in": "r²SCAN", "starting_structure": "a calculated one from the Alexandria database"}, "values": {"unscreened_plasma_energy_of_free_electrons_eV": 6.44, "least_unscreened_plasma_energy_over_polarisations_eV": 6.22, "polarisation_of_plasmon_and_onset": "none, as they are those of the mean ε", "lowest_plasmon_eV": null, "interband_onset_eV": null, "reflectance_percent": {"450 nm": 57, "550 nm": 67, "633 nm": 80, "650 nm": 81}, "permittivity_at_633_nm": {"ε1": -16, "ε2": 8.6}, "interband_ε2": {"0.5 eV": 79, "0.75 eV": 62, "1 eV": 48, "1.25 eV": 28, "1.5 eV": 18, "2 eV": 7.8, "3 eV": 9.2, "5 eV": 4.3}, "plasmonic_quality_−ε1/ε2_at_633_nm": 1.8, "colour_CIELAB": {"L*": 86, "a*": 6, "b*": 10, "C*": 12}, "sunlight_absorbed_by_an_opaque_piece_percent": 23, "daylight_through_a_10_nm_film_percent": 38, "width_of_hyperbolic_range_eV": 0.0, "absorption_of_a_small_sphere_in_water_um2_per_um3": {"400 to 700 nm": 22, "700 to 1350 nm": 2.1}, "mean_interband_ε2_from_800_to_2500_nm": 44}, "ground_state": {"method": "r²SCAN", "program": "dft", "energy_above_hull_meV_per_atom": 52, "magnetic_order": "none"}, "notes_on_the_results": {"notes": ["The free electrons' plasma energy is 6.44 eV (6.2 along a, 6.8 along b and 6.3 along c). The mean ε₁ first rises through zero at 8.59 eV, but with an ε₂ of 2.2 that is too damped to count as a plasmon. With such a loss a zero counts only if its width is under a fifth of its energy, and this one's width is more than that energy. The mean ε has no plasmon up to 22 eV.", "Up to 8 eV, the mean ε₂ of the transitions between bands has a local peak of 9.4 at 2.7 eV. It is already over 1 at 0.3 eV, the lowest energy that is looked at, so no onset is given.", "The absorption of a small sphere of it in water has no strong, clear peak between 0.5 and 5 eV, but rises to 107 μm² per μm³ by 5 eV. The sphere's plasmon needs ε₁ near −3.5 and a small ε₂.", "The remaining notes are on the crystal's structure and ground state.", "The crystal's relaxation began in space group P2/m with 13 atoms in the primitive cell, and ended within 0.03 Å of the higher symmetry of space group Cmmm."]}, "run_times": {"this_property": ["r²SCAN single point with independent-particle optics (13 atoms, 240 k-points, 120-point k-mesh for the optics, 192 bands, k·p interpolation between the k-points): 1.7 min on 16 vCPUs (Intel Xeon)."]}}